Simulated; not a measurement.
{"formula": "Fe2ScO2(BO3)", "space_group": "Pbam", "property": "Bader charges", "method": {"name": "r²SCAN+U (U = 2.5 eV on Fe), with Bader's analysis of the density", "program": "our DFT code", "known_error": "In our tests on over 100 crystals, our DFT code's and VASP's mean charges of an element differed by 0.01 e in the median, and by about 0.3 e at most, in perchlorates, where our DFT code's match a calculation with all the electrons."}, "notes": ["Sites are numbered by element in the order of the structure's list, and are given only where an element's atoms differ by 0.05 e or more.", "A Bader charge is not an oxidation state: in a salt it's usually smaller, and in an alloy it also counts how the atoms share the space.", "Our own script averages the atoms' charges, and gives any maximum of the density on a bond between two like atoms of a non-metal or metalloid to those atoms.", "The remaining notes are on the crystal's structure and ground state.", "In our tests on oxides, the gap in r²SCAN with a U missed measured ones by 0.5 eV on average, and was about as often too wide as too narrow.", "r²SCAN+U can choose the wrong magnetic order, or give one to a crystal that really has none."], "caution": "The crystal's structure or ground state is in some doubt; see the notes after the results.", "values": {"mean_charges_e": {"Fe": 1.47, "Sc": 2.1, "B": 2.41, "O": -1.49}, "charges_of_unlike_sites_e": {"O1": -1.38, "O2": -1.4, "O3": -1.56, "O4": -1.56, "O5": -1.55}, "mean_basin_volumes_Å3": {"Fe": 9.6, "Sc": 8.2, "B": 1.6, "O": 13.1}}, "structure": {"cell": {"a": 9.57, "b": 12.503, "c": 3.162}, "sites": [["Fe", "2a", 0, 0, 0], ["Fe", "2d", 0, 0.5, 0.5], ["Fe", "4g", 0.001, 0.2772, 0], ["Sc", "4h", 0.2423, 0.116, 0.5], ["B", "4h", 0.23, 0.8631, 0.5], ["O", "4g", 0.1047, 0.1415, 0], ["O", "4g", 0.114, 0.5828, 0], ["O", "4h", 0.1257, 0.3618, 0.5], ["O", "4h", 0.1577, 0.7676, 0.5], ["O", "4h", 0.1567, 0.9583, 0.5]], "relaxed_in": "r²SCAN+U (U = 2.5 eV on Fe)", "starting_structure": "a calculated one from the Materials Project"}, "ground_state": {"method": "r²SCAN+U", "program": "our DFT code", "energy_above_hull_meV_per_atom": 0, "magnetic_order": "ferrimagnetic", "kind_of_order_is_decided_in_this_method": false}, "notes_on_the_results": {"notes": ["The remaining notes are on the crystal's structure and ground state.", "The lowest calculated mixture of competing phases rests on the fitted energy of Fe, with which that metal's compounds are usually off by 0.1 eV for each of its atoms, and seldom by over 0.3. Alloys and other metal-rich compounds of Fe are left out in r²SCAN+U, and one of them might lower the mixture.", "The magnetic order is undecided, since the lowest states are too close to rank with confidence."]}, "run_times": {"this_property": ["Our DFT code, r²SCAN+U single point with Bader charges (36 atoms, 108 k-points, spin-polarised): 82 s on 16 vCPUs (AMD EPYC)."]}}